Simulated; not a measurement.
{"fragment": "O2", "formula": "O2", "covered_by": "acac*, 3 in the cell, or 1.8 a nm²", "abbreviations": {"acac": "acetylacetonate, C5H7O2"}, "face": "Ru(10-15)", "about": "Part of a network of reactions for the thermal atomic layer deposition of Ru on itself. The slab was cut from the crystal at rev-vdW-DF2's lattice (a = 2.711, c = 4.276 Å), and is 7.2 Å thick, with its lowest 50% of atoms held. It has narrow (0001) terraces, between steps of both close-packed sorts. In rev-vdW-DF2's tests of this slab with Cl, CO and an adatom, a finer k-mesh than the energies' moved an energy of adsorption by up to 0.01 eV (0.6%), a wider cell (where the site was the same) by 0.01 eV (0.6%), and more held layers by 0.13 eV (7.0%), where the percentages are of those energies' mean size.", "method": "Plane-wave PAW DFT in our DFT code. rev-vdW-DF2 made the structures and vibrations, from starts that learned potentials proposed, and r²SCAN+rVV10, optB88-vdW and RPBE are single points on those structures. optB88-vdW is close kin to rev-vdW-DF2, so their agreement shows little. RPBE has no dispersion, so it binds large fragments too weakly, to the slab and to each other. A star marks what is adsorbed. Energies are electronic, with no zero-point energy unless they say so. PET-MAD ran with D3 dispersion. The slab is Ru100, with its lowest 50 atoms held, in a cell of 1.69 nm² by 25 Å, with a dipole correction. Its k-mesh is 2×2 shifted for structures and 2×2 shifted for energies, which are extrapolated from a Gaussian smearing of 0.2 eV. Each energy had a search for lower electronic states. rev-vdW-DF2's also tested for a magnet, and the other methods have spin only where it found one. In a bond or a structure the slab's atoms are marked (s) and the layer's (l), and z is from the slab's highest atom under the layer alone. Atoms count as bonded within 1.22 times the sum of their covalent radii plus 0.1 Å, and hollows of different stacking aren't told apart. Wavenumbers are with the slab held still, so by the reduced mass the stretch of a bond to one of its atoms is too low, by up to about half where that atom is much the lighter. The layer is held still too, so the stretch of a heavy atom's bond to one of its light atoms can be several times too low. The layer's copies are spectators, and whatever the equation names is added to them. Every structure has that same count, which stay whole on the slab but are arranged anew, and its energy is taken against the layer alone, as its own search arranged it, which needn't be the lowest way. What is added can squeeze the spectators into the rest of a small cell, which can cost more than on a wide face at this coverage. Only a metal atom that is added, bare or in a complex, may bond to spectators, and not if one of its ligands is their like. Any other bond to one counts as another species, and so as another step. Whether such a layer would form, or last at a process's temperature, isn't tested here.", "the_layer_alone_in_rev-vdW-DF2": {"copies_by_their_bonds": {"C to 1 Ru (×2); O to 1 Ru; O to 2 Ru": 1, "O to 2 Ru (×2)": 1, "C to 1 Ru (×2); O to 1 Ru (×2)": 1}}, "known_errors": ["Against 9 binding energies of H, O and small molecules on Ru, Rh and Ir, derived from measurements, the mean absolute error was 0.33 eV (29% of the mean size) in rev-vdW-DF2, 0.49 (43%) in r²SCAN+rVV10, 0.33 (29%) in optB88-vdW and 0.29 (25%) in RPBE. In rev-vdW-DF2, all of them were too strong. RPBE's error is mostly that of NH₃ and two alkanes, which it binds too weakly or not at all. In rev-vdW-DF2, 7 differences between them of over 0.2 eV (0.61 on average) were 25% off, and 100% had the right sign. So rev-vdW-DF2 missed our pass mark (0.2 eV and 25%, with differences under 50% off and 85% right in sign). Trends between faces are barely tested. No measured case had a halogen, a precursor or a large ligand, or was on Mo or a compound.", "That check is of clean faces. Among spectators only two values were checked, water's binding among O on Ru and CO's barrier to burning among O on Rh (with 0.44 of a layer, against the measured 0.5), and the mean absolute error was 0.18 eV (20% of the mean size) in rev-vdW-DF2, 0.33 (37%) in r²SCAN+rVV10, 0.18 (21%) in optB88-vdW and 0.27 (30%) in RPBE. These are too few for a pass.", "A lower arrangement may exist. A fragment that is no step's reactant has seldom had such a start.", "Of 161 random states and tops on covered faces, a search twice as long from another seed found one lower by over 0.1 eV for 29 (18%), by 1.12 eV at most, and only a higher one for 25. It found one for 1 of the 2 that had none.", "In 14 random cases with no spin in the narrower cells, VASP's r²SCAN+rVV10 gave the saddles' heights over their two ends within 0.008 eV of this program's on average (1.0% of their mean size), and 0.04 eV at worst."], "search": "The learned potential PET-MAD relaxed 56 starts, and then 48 changes to the lowest. The starts brought the free molecule down onto the layer or into a hole in it, or took its poses from the clean face, so a lower form may lie behind a barrier. Some were set aside, as it broke up (22 starts); it bonded to a spectator (3 starts). Another learned potential relaxed the lowest again. DFT relaxed 5 of the proposed structures.", "reaction": "O2(g) → O2*", "its_energy_eV": {"covered": {"rev-vdW-DF2": -0.14, "r²SCAN+rVV10": -0.15, "optB88-vdW": -0.18, "RPBE": -0.06, "range": "0.12 eV, 91% of their mean size (0.04 eV without RPBE)", "signs": "agree"}, "clean": {"rev-vdW-DF2": -2.83, "r²SCAN+rVV10": -2.8, "optB88-vdW": -2.86, "RPBE": -2.23}}, "in_rev-vdW-DF2": {"bonded": "it lies clear of the slab", "bonded_on_the_clean_face": "O to 1 Ru (×2)", "bonds_to_the_slab_Å": "none, and the nearest contact is 6.04 Å", "own_bonds_Å": {"O1–O2": 1.24}, "bader_charge_e": -0.16, "bader_charges_e": {"O1": -0.08, "O2": -0.08}, "work_function_eV": {"the_layer_alone": 4.04, "with_it": 4.46}, "moment_of_the_cell_μB": 1.84, "wavenumbers_cm-1": "24 35 39 49 60 1386", "to_the_nearest_spectators_Å": ["O2–H(l) 2.64", "O1–H(l) 2.67", "O2–H(l) 2.87"], "structure_Å": "O1 0.00 0.00 5.28; O2 -0.64 0.94 5.77; H(l) 0.11 2.59 3.86; H(l) 1.51 -0.37 3.10; H(l) -2.68 1.36 3.79"}, "notes": ["Some of the clean face's values are from a cell of another width.", "O2* is bound differently on the clean face (O to 1 Ru (×2)), so the two faces' values are of unlike states."], "doubts": ["Some of these results are doubtful; see the notes after them."], "notes_on_the_results": {"doubts": ["In rev-vdW-DF2 4 of 5 starts of O2* didn't stay as they were. The lowest of those became 2 O*, 5.23 eV below the given state, which may be short-lived.", "On PET-MAD 22 of 56 starts of O2* broke up, so it may split where it reaches the slab, as most of those starts put it in a ready hole in the layer. Its state is only the lowest that stayed whole.", "In rev-vdW-DF2 2 of 3 starts of O2* on the clean face didn't stay as they were. The lowest of those became 2 O*, 2.82 eV below the given state, which may be short-lived.", "On PET-MAD 13 of 40 starts of O2* on the clean face broke up, so it may split as it lands. Its state is only the lowest that stayed whole."]}, "run_times": ["a search for a fragment's layers with the learned potential PET-MAD (240 atoms): 7,437 s on 16 vCPUs (AMD EPYC).", "anneals by molecular dynamics, and relaxations with a learned potential, and not DFT (142 atoms): 126 s on one shared H100.", "relaxations with a learned potential, and not DFT, 2 runs (142 to 144 atoms): 3 s each on one shared H100.", "rev-vdW-DF2 relaxation of a slab in our DFT code, 9 runs (142 to 144 atoms): 330 to 1,978 s each on 16 vCPUs (AMD EPYC, Intel Xeon).", "rev-vdW-DF2 single point on a slab in our DFT code, with a search for lower electronic states, 4 runs (142 to 144 atoms): 78 to 1,599 s each on 16 vCPUs (AMD EPYC, Intel Xeon).", "a search for a fragment's poses with the learned potential PET-MAD (102 atoms): 340 s on 16 vCPUs (AMD EPYC).", "a search for a fragment's poses among spectators with the learned potential PET-MAD (144 atoms): 1,477 s on 16 vCPUs (Intel Xeon).", "r²SCAN+rVV10 single point on a slab in our DFT code, with a search for lower electronic states, 2 runs (142 to 144 atoms): 1,121 to 7,067 s each on 16 vCPUs (Intel Xeon).", "optB88-vdW single point on a slab in our DFT code, with a search for lower electronic states, 2 runs (142 to 144 atoms): 242 to 574 s each on 16 vCPUs (AMD EPYC, Intel Xeon).", "RPBE single point on a slab in our DFT code, with a search for lower electronic states, 2 runs (142 to 144 atoms): 64 to 586 s each on 16 vCPUs (AMD EPYC).", "rev-vdW-DF2 force constants of an adsorbate by finite differences in our DFT code (144 atoms): 1,979 s on 16 vCPUs (Intel Xeon)."]}